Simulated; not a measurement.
{"formula": "Cu3OF5", "space_group": "P-1", "property": "effective masses", "method": {"name": "r²SCAN without spin–orbit coupling or phonons, as the bare bands' conductivity masses, averaged over each edge's carriers at 300 K", "program": "The DFT code and BoltzTraP2 26.3.1", "known_error": "Our tests don't cover masses that fail their checks, or that are from a gap under 0.1 eV."}, "notes": ["Carrier masses, by BoltzTraP2 on the DFT code's bands in r²SCAN without spin–orbit coupling, whose gap is 0.07 eV. They are averaged over the carriers in all of a band edge's valleys at 300 K, with one relaxation time. The figures in these notes are only a guide, and aren't given as values.", "Values are capped at 50 mₑ. A heavier mass is only rough, and the interpolation's noise can make it far too light.", "The remaining notes are on the crystal's structure and ground state.", "r²SCAN can choose the wrong magnetic order, or give one to a crystal that really has none."], "caution": "Some of these results are doubtful; see the notes after them.", "structure": {"cell": {"a": 5.39, "b": 5.539, "c": 7.609, "alpha": 73.01, "beta": 71.76, "gamma": 70.72}, "sites": [["Cu", "1a", 0, 0, 0], ["Cu", "1b", 0, 0, 0.5], ["Cu", "2i", 0.3074, 0.3766, 0.1681], ["Cu", "2i", 0.3215, 0.3228, 0.6796], ["O", "2i", 0.0152, 0.6698, 0.1513], ["F", "2i", 0.0905, 0.1284, 0.2284], ["F", "2i", 0.2106, 0.2316, 0.4927], ["F", "2i", 0.318, 0.7152, 0.4854], ["F", "2i", 0.379, 0.915, 0.8462], ["F", "2i", 0.4509, 0.4209, 0.8519]], "relaxed_in": "r²SCAN", "starting_structure": "a calculated one from the Materials Project"}, "values": {"electron_mass_mₑ": null, "hole_mass_mₑ": null}, "ground_state": {"method": "r²SCAN", "program": "dft", "energy_above_hull_meV_per_atom": 70, "magnetic_order": "antiferromagnetic"}, "notes_on_the_results": {"notes": ["Electrons: 4.22 mₑ along b, 26.6 at 13° from the normal to the ab plane and 280 normal to the bc plane, with a harmonic mean of 10.8. Their density-of-states mass, with all bands and valleys, is 8.73 mₑ. At the edge's own wavevector, the next band of its spin lies 0.32 eV higher. Among the states within 0.1 eV of the edge, that vertical distance falls to about 0.15 eV.", "Holes: 3.34 mₑ at 18° from the normal to the ab plane, 7.95 at 14° from b and 18.1 at 10° from the normal to the bc plane, with a harmonic mean of 6.24. Their density-of-states mass, with all bands and valleys, is 7.19 mₑ. At the edge's own wavevector, the next band of its spin lies 0.15 eV lower. Among the states within 0.1 eV of the edge, that vertical distance falls to about 0.03 eV.", "The magnetic cell is twice as large as the crystal's primitive cell. That folds the bands, so the next band can be the same one, brought from another wavevector.", "With a gap under 0.1 eV the masses are unsure, since a slight error in the levels could close it, or change a light mass greatly.", "The remaining notes are on the crystal's structure and ground state.", "Without a U, the gap in r²SCAN of a compound with moments on an open d shell can be several times too narrow."]}, "run_times": {"this_property": ["r²SCAN single point with band energies, 8 runs (36 atoms, 240 k-points, spin-polarised): from 65 s (bands at 71 k-points) to 3.7 min (bands at 160 k-points) on 16 vCPUs, summing to 19 min.", "BoltzTraP2, band interpolation and Boltzmann transport (36 atoms, 18 bands, 392 irreducible k-points): 8 s on 4 vCPUs (AMD EPYC).", "Together these used 5.0 vCPU-hours."]}}